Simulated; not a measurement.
{"formula": "Sr3AlV2O9", "space_group": "P-3m1", "property": "band gap", "method": {"name": "HSE06, without phonons or spin–orbit coupling", "program": "dft", "known_error": "In our tests on seven magnetic oxides of Ti or V, HSE06's gap was 0.9 to 2.2 eV wider than the measured one."}, "notes": ["The least direct gap is taken within one spin.", "HSE06 can hold up moments and open a false gap in a compound that is really a metal, as many with one d electron or a mixed valence are.", "The remaining notes are on the crystal's structure and ground state.", "r²SCAN+U can choose the wrong magnetic order, or give one to a crystal that really has none.", "A U can give moments to a compound with one d electron that really has none, as it does the metal SrVO₃, and VO₂, whose ions really pair."], "caution": "Some of these results are doubtful; see the notes after them.", "structure": {"cell": {"a": 5.385, "c": 6.611}, "sites": [["Sr", "1a", 0, 0, 0], ["Sr", "2d", "1/3", "2/3", 0.3324], ["Al", "1b", 0, 0, 0.5], ["V", "2d", "1/3", "2/3", 0.8253], ["O", "3e", 0.5, 0, 0], ["O", "6i", 0.1671, 0.8329, 0.6671]], "relaxed_in": "r²SCAN+U (U = 1 eV on V)", "starting_structure": "a calculated one from the Alexandria database"}, "values": {"band_gap_eV": 0.88, "gap_type": "indirect", "valence_top_at": "K", "conduction_bottom_at": "Γ", "least_direct_gap_eV": 1.31, "least_direct_gap_at": "M", "sizes_of_the_largest_moments_within_atomic_spheres_μB": {"V": 0.72}}, "ground_state": {"method": "r²SCAN+U", "program": "dft", "energy_above_hull_meV_per_atom": 56, "band_gap_eV": 0.0, "magnetic_order": "ferromagnetic", "kind_of_order_is_decided_in_this_method": false}, "notes_on_the_results": {"notes": ["Those differ slightly, which adds to the error of any difference between the runs, and can by itself fail a check.", "Both edges belong to the majority spin.", "HSE06's state is the lower of two that were found with the d or f orbitals filled differently, by 9 meV per atom.", "The structure was relaxed as a metal's, since r²SCAN+U leaves it no gap.", "The remaining notes are on the crystal's structure and ground state.", "The magnetic order is undecided, since the lowest states are too close to rank with confidence.", "The V ions lie on a symmetry axis and, by a rough count from the net moment, may have their d level partly filled, and no run started from a Jahn–Teller distortion that alternates from ion to ion. So r²SCAN+U could have missed a gap that needs such a distortion, or an order of the orbitals or charges.", "The ground state's Fermi level lies about 0.5 eV above a gap of about 1.0 eV, with 1 electron between them for every 15 atoms.", "The crystal comes out as a metal with its U, which suits insulators: a U favours moments, and an order of charges or orbitals that would open a gap can be missed."]}, "run_times": {"this_property": ["HSE06 single point with band energies, 3 runs (15 atoms, 100 k-points, spin-polarised): from 61 s (bands at 5 k-points) to 90 s (bands at 10 k-points) on 16 vCPUs (AMD EPYC), summing to 3.9 min.", "PBEsol+U single point, 3 runs (15 atoms, 18 k-points, spin-polarised): 5 to 13 s each on 4 vCPUs (AMD EPYC), summing to 26 s.", "PBEsol+U search for the lowest filling of the orbitals (15 atoms, 18 k-points, spin-polarised, light settings): 2.5 min on 4 vCPUs (AMD EPYC).", "PBEsol+U single point, 2 runs (15 atoms, 18 k-points, spin-polarised): 7 to 9 s each on 4 vCPUs (AMD EPYC).", "Together these used 75 vCPU-minutes."]}}